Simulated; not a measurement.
{"reaction": "[SnF(OH)₃(H₂O)₂] + HF ⇌ [SnF₂(OH)₂(H₂O)₂] + H₂O", "what": "Exchange of hydroxide, oxide or water for HF, to give Sn(IV) with 2 × fluoride, at a net charge of 0", "ligand": {"name": "fluoride", "as_a_neutral_molecule": "HF", "SMILES_without_its_movable_protons,_and_with_its_donors_numbered": "[F-:1]"}, "about": "An equilibrium in water at 25 °C and infinite dilution, of the sort that decides what wet etches, cleans and polishes dissolve and keep in solution. A complex here has one central atom, and is given in its lowest form found, with whatever number of bound waters that has. Ions and ligands are crossed to fill series, so many of these species would really precipitate, polymerise or react further, or form too slowly to be seen, and none of that is considered.", "series": ["Exchange of hydroxide, oxide or water for HF, to give M(IV) with 2 × fluoride, at a net charge of 0", "Exchange of hydroxide, oxide or water for L, with a charge of 0, to give Sn(IV) with 2 × L, at a net charge of 0", "Exchange of hydroxide, oxide or water for HF, to give Sn(IV) with n × fluoride, at a net charge of 0", "Exchange of hydroxide, oxide or water for HF, to give Sn(IV) with 2 × fluoride, at a net charge of q"], "method": {"solvent": "There are two models of the water, both inside a continuum. The fuller one gives each solute 12 explicit outer waters, beyond any that are bound to its centre. The other has no outer waters. The continuum has no hydrogen bonds, and hydrates small or highly charged ions too weakly, so without outer waters a reaction that neutralises charge is often too favourable by many powers of ten.", "structures": "The learned potential OrbMol-v2, with a cheap continuum and corrections from DFT, searched the number of bound waters, the donors, the protons' places, the shape and the conformation. The lowest forms were then relaxed in B3LYP-D4 by PySCF, in C-PCM water with SMD's radii, with def2-SVP on H to F, def2-TZVP on heavier atoms (less the main groups' f functions), and diffuse functions on N, chalcogens and halogens. They were ranked by their free energy in ωB97M-V, the main method, less 8 kJ/mol for each bound water, which is our estimate of its gain from outer waters. The lowest was given outer waters, as were any close second and any likely form with one or two more bound waters, which may last only among outer ones. The lowest of those was then taken, by that method and the potential's vibrations, or by DFT's own where those were in doubt. It's used in every method. The model with no outer waters uses the form from which that cluster was begun, which needn't be its own lowest. Except under its clusters, a species is described below as it is with no outer waters.", "outer_waters": "The learned potential searched about 250 arrangements of the outer waters on that form, and B3LYP-D4 relaxed the whole of the likeliest cluster in which the solute keeps its protons and ligands. Its vibrations are from one-sided differences of DFT's forces, less the potential's estimate of their anharmonic error. A solute X has the chemical potential of X(H₂O)₁₂, less that of (H₂O)₁₂ at a twelfth of the liquid's concentration. One minimum so stands for the liquid's many arrangements. Bound waters may come off as it relaxes, which leaves more than 12 outer ones, and those further ones are subtracted at water's own chemical potential. The solute's conformation isn't searched again among the waters, so it may keep an inner hydrogen bond that they would really open. A free ligand, or an ion with only water's ligands, usually has the mean of two or three independent searches. Any CCSD(T) value with outer waters is ωB97M-V's, plus what CCSD(T) changes in the reaction without them, in which each proton is for this counted as H₃O⁺ less H₂O. There is none if a species has another form among the waters.", "free_energies": "All methods share the terms for nuclear motion: a rigid rotor with B3LYP-D4's unscaled harmonic vibrations, from differences of its forces, with Grimme's free-rotor entropy for modes under about 100 cm⁻¹. Small imaginary wavenumbers, which waters' nearly free turns often give, count as real. The terms include the spin's multiplicity and the symmetry number, which for a complex and its clusters is that of its donors on the nearest ideal polyhedron, halved if it's chiral and its ligand isn't. A linear complex has the whole molecule's, if that is larger. Other forms, conformers and orbital degeneracy aren't counted. Solutes are at 1 mol/L, and water is the pure liquid.", "energies": "Final energies are single points by PySCF, in the def2-TZVPD basis with density fitting, in SMD's continuum of water at 25 °C, with SMD18's radii for Br and I and at least 2 Å for each metal. Elements past Kr have def2's scalar-relativistic core potentials, and there is no other relativity, no spin–orbit coupling and no counterpoise correction. The second continuum is C-PCM, with 1.2 times the van der Waals radii (1.32 Å for H, and at least 2.4 Å for metals) and no surface tensions. The values in a vacuum are on the same structures. There most ions with two or more negative charges don't bind their last electrons, which only the basis holds in. CCSD(T) is a composite estimate of its basis limit in a vacuum, with ωB97M-V's solvation energy added: Hartree–Fock in quadruple zeta, MP2's correlation extrapolated from triple and quadruple zeta (both by PySCF), and Psi4's DLPNO-CCSD(T) less its local MP2 in triple zeta, with its normal cut-offs, but for a tight one on pairs and looser ones on triples. The bases are jun-cc-pV(n+d)Z for H, B to F and Al to Cl, cc-pwCVnZ for the d block, and aug-cc-pwCVnZ less its highest diffuse shell for the heavier p block, with core potentials from Cu on. The d block's outer cores and the heavier p block's d shells are correlated, and other cores are frozen. On 14 small reactions of ours, the local approximation was 0.014 eV (0.6% of their mean size) from canonical CCSD(T) on average, and at most 0.04 eV (3%), and bound every complex a little too weakly. ωB97M-V was repeated in def2-QZVPPD, as a check of the basis. Psi4 repeated ωB97M-V as a second code, with PCMSolver's IEF-PCM on the same spheres, in the median of five tilings. It began from PySCF's orbitals in a small basis, and took from PySCF SMD's surface tensions and any core potentials' integrals.", "water": "With outer waters, a water molecule's chemical potential is the step from (H₂O)₁₂ to (H₂O)₁₃, by the means of about 16 searches of each. Without them, it's that of one molecule in the continuum, at 55.34 mol/L.", "properties": "Charges, spins and Wiberg's bond orders are of ωB97M-V's orbitals in SMD, in intrinsic atomic orbitals that are built on the free atoms' Hartree–Fock orbitals. The frontier levels are that calculation's too, where the lowest empty one is often a diffuse state, and the dipole is about the centre of mass.", "tests": "Of 464 species that were searched again with twice the starts, 13 came out over 14 kJ/mol lower with outer waters, which is 2.5 powers of ten in a constant, and 13 as much higher. The largest fall was 25 kJ/mol. Of 925 searches of outer waters on ions that had several, 1 ended over 25 kJ/mol above their middle one, or the lower of two. Such a stray is left out, but wouldn't be noticed in a complex with a ligand, which nearly always has only one. In 189 reactions with no outer waters, ωB97M-V/def2-QZVPPD was 2.9 kJ/mol from the main method on average (4.2% of their free energies' mean size). In 189 reactions with no outer waters, ωB97M-V by Psi4 was 0.9 kJ/mol from the main method on average (1.3% of their free energies' mean size).", "runs": "The runs below include those on rival forms, whose warnings needn't apply to the forms that are used."}, "results": [{"model": "with 12 outer waters", "equation": "[SnF(OH)₃(H₂O)₂] + HF ⇌ [SnF₂(OH)₂(H₂O)₂] + H₂O", "known_error": "We found too few measured constants of this sort to check it. As a rough guide, this is the check of our binding constants. Against 553 binding constants that were measured, or follow from measured constants, ωB97M-V's values with 12 outer waters were 2.5 powers of ten off on average (50% of their mean size), with a mean error of +1.8.", "scatter": "Independent searches of one solute's outer waters scatter by about 6 kJ/mol, which here is a standard deviation of about 1.5 in the value.", "log₁₀ K of exchange": {"ωB97M-V": 6.8, "PBE0-D3(BJ)": 5.3, "r²SCAN-D4": 4.9, "CCSD(T)": 6.5}, "agreement": "The 4 methods agree in sign, and span 1.9, or 28% of ωB97M-V's value. They share the structures and the model of the water, whose errors aren't in that spread."}, {"model": "with no outer waters", "equation": "[SnF(OH)₃(H₂O)₂] + HF ⇌ [SnF₂(OH)₂(H₂O)₂] + H₂O", "known_error": "We found too few measured constants of this sort to check it. As a rough guide, this is the check of our binding constants. Against 553 binding constants that were measured, or follow from measured constants, ωB97M-V's values with no outer waters were 9.3 powers of ten off on average (185% of their mean size), with a mean error of +9.3.", "log₁₀ K of exchange": {"ωB97M-V": 6.8, "PBE0-D3(BJ)": 6.5, "r²SCAN-D4": 7.2, "LC-ωPBE-D3(BJ)": 7.1, "CCSD(T)": 6.5}, "agreement": "The 5 methods agree in sign, and span 0.7, or 10% of ωB97M-V's value. They share the structures and the model of the water, whose errors aren't in that spread.", "in_another_continuum": {"ωB97M-V in C-PCM": 6.3}, "repeats": {"ωB97M-V": 6.76, "ωB97M-V/def2-QZVPPD": 6.88, "ωB97M-V by Psi4": 6.78}}], "free_energy's_parts_kJ_per_mol": {"ωB97M-V energy in a vacuum": -32.9, "ωB97M-V SMD solvation": -19.4, "B3LYP-D4 nuclear motion, with spin and symmetry": 13.8, "total with no outer waters": -38.6, "ωB97M-V change to the model with outer waters": 0.1, "total with 12 outer waters": -38.5}, "species": [{"species": "[SnF(OH)₃(H₂O)₂]", "spin": "singlet", "coordination_number": 6, "shape": "octahedral", "opposite_each_other": ["F and H₂O", "H₂O and OH", "OH and OH"], "bonds_to_the_centre": [{"donor": "F", "B3LYP-D4_lengths_Å": [2.007], "ωB97M-V_bond_orders": [0.47]}, {"donor": "OH", "B3LYP-D4_lengths_Å": [2.012, 2.012, 2.021], "ωB97M-V_bond_orders": [0.62, 0.62, 0.61]}, {"donor": "H₂O", "B3LYP-D4_lengths_Å": [2.265, 2.287], "ωB97M-V_bond_orders": [0.28, 0.27]}], "ωB97M-V_charges_e": {"Sn": 2.01, "F": -0.69, "OH, on average": -0.56, "H₂O, on average": 0.18}, "most_positive_proton": {"on": "O", "ωB97M-V_charge_e": 0.444, "B3LYP-D4_bond_length_Å": 0.973}, "ωB97M-V_levels_eV": {"highest filled": -10.972, "lowest empty": 0.178}, "ωB97M-V_dipole_D": 13.43, "ωB97M-V_SMD_solvation_energy_kJ_per_mol": -180.2, "CCSD_T1_diagnostic": 0.0141, "B3LYP-D4_zero_point_energy_kJ_per_mol": 233.1, "symmetry_number": 1, "searched": {"relaxations by the learned potential": 264, "constitutions ranked by DFT": 6, "forms that DFT began to relax": 10}, "other_forms": [{"form": "[SnF(OH)₃(H₂O)]", "spin": "singlet", "shape": "trigonal bipyramidal", "donors": {"F": 1, "OH": 3, "H₂O": 1}, "free_energy_above_it_with_no_outer_waters_kJ_per_mol": {"ωB97M-V": 13.4, "PBE0-D3(BJ)": 8.3, "r²SCAN-D4": 16.6, "LC-ωPBE-D3(BJ)": 8.9}}], "its_clusters_with_outer_waters": [{"hydrogen_bonds_given_to_the_outer_waters": 7, "hydrogen_bonds_taken_from_them": 6, "ωB97M-V_charge_on_them_e": 0.1, "B3LYP-D4_bonds_to_the_centre_Å": {"F": [2.012], "OH": [2.029, 2.042, 2.051], "H₂O": [2.181, 2.215]}, "ωB97M-V_chemical_potential_less_that_with_no_outer_waters_kJ_per_mol": -13.9}]}, {"species": "HF", "spin": "singlet", "most_positive_proton": {"on": "F", "ωB97M-V_charge_e": 0.511, "B3LYP-D4_bond_length_Å": 0.936}, "ωB97M-V_most_negative_donor's_charge_e": -0.51, "ωB97M-V_levels_eV": {"highest filled": -14.327, "lowest empty": 2.126}, "ωB97M-V_dipole_D": 2.17, "ωB97M-V_SMD_solvation_energy_kJ_per_mol": -17.9, "CCSD_T1_diagnostic": 0.01, "B3LYP-D4_zero_point_energy_kJ_per_mol": 23.4, "symmetry_number": 1, "searched": {"relaxations by the learned potential": 88, "constitutions ranked by DFT": 1, "forms that DFT began to relax": 1}, "its_clusters_with_outer_waters": [{"hydrogen_bonds_given_to_the_outer_waters": 1, "hydrogen_bonds_taken_from_them": 2, "ωB97M-V_charge_on_them_e": 0.17, "ωB97M-V_chemical_potential_less_that_with_no_outer_waters_kJ_per_mol": -12.1}, {"hydrogen_bonds_given_to_the_outer_waters": 1, "hydrogen_bonds_taken_from_them": 1, "ωB97M-V_charge_on_them_e": 0.16, "ωB97M-V_chemical_potential_less_that_with_no_outer_waters_kJ_per_mol": -9.1}, {"hydrogen_bonds_given_to_the_outer_waters": 1, "hydrogen_bonds_taken_from_them": 2, "ωB97M-V_charge_on_them_e": 0.17, "ωB97M-V_chemical_potential_less_that_with_no_outer_waters_kJ_per_mol": -8.6}]}, {"species": "[SnF₂(OH)₂(H₂O)₂]", "spin": "singlet", "coordination_number": 6, "shape": "octahedral", "opposite_each_other": ["F and H₂O", "F and OH", "H₂O and OH"], "bonds_to_the_centre": [{"donor": "F", "B3LYP-D4_lengths_Å": [1.992, 1.993], "ωB97M-V_bond_orders": [0.49, 0.48]}, {"donor": "OH", "B3LYP-D4_lengths_Å": [2.006, 2.006], "ωB97M-V_bond_orders": [0.62, 0.64]}, {"donor": "H₂O", "B3LYP-D4_lengths_Å": [2.236, 2.246], "ωB97M-V_bond_orders": [0.3, 0.29]}], "ωB97M-V_charges_e": {"Sn": 2.06, "F, on average": -0.67, "OH, on average": -0.56, "H₂O, on average": 0.2}, "most_positive_proton": {"on": "O", "ωB97M-V_charge_e": 0.448, "B3LYP-D4_bond_length_Å": 0.974}, "ωB97M-V_levels_eV": {"highest filled": -11.124, "lowest empty": 0.122}, "ωB97M-V_dipole_D": 14.44, "ωB97M-V_SMD_solvation_energy_kJ_per_mol": -186.8, "CCSD_T1_diagnostic": 0.0142, "B3LYP-D4_zero_point_energy_kJ_per_mol": 206.9, "symmetry_number": 0.5, "searched": {"relaxations by the learned potential": 264, "constitutions ranked by DFT": 12, "forms that DFT began to relax": 8}, "B3LYP-D4_harmonic_wavenumbers_cm⁻¹": "88 106 114 118 126 150 158 174 180 189 193 204 206 302 322 466 475 506 525 566 576 678 692 863 890 1568 1570 3713 3720 3779 3786 3788 3793", "B3LYP-D4_atoms_Å": "Sn 0.000 0.000 0.000; F -1.141 -1.576 0.433; F 0.444 0.271 1.923; O 1.672 -1.039 -0.390; O -0.810 -0.391 -2.058; O 0.477 1.840 -0.639; O -1.940 1.028 0.425; H -2.113 1.835 -0.092; H -1.640 -0.898 -2.108; H 1.401 1.858 -0.936; H 1.683 -1.351 -1.309; H -2.737 0.474 0.351; H -0.942 0.406 -2.603", "its_clusters_with_outer_waters": [{"hydrogen_bonds_given_to_the_outer_waters": 6, "hydrogen_bonds_taken_from_them": 5, "ωB97M-V_charge_on_them_e": 0.19, "B3LYP-D4_bonds_to_the_centre_Å": {"F": [2.028, 2.031], "OH": [2.021, 2.027], "H₂O": [2.143, 2.16]}, "ωB97M-V_chemical_potential_less_that_with_no_outer_waters_kJ_per_mol": -32.8}], "the_first_cluster's_B3LYP-D4_atoms_Å": "Sn 0.000 0.000 0.000; F -0.636 -1.612 1.059; F 0.850 0.680 1.711; O 1.631 -1.052 -0.565; O -1.187 -0.825 -1.605; O 0.353 1.694 -1.056; O -1.808 0.912 0.700; H -2.327 1.416 -0.010; H -2.109 -1.202 -1.333; H 1.309 1.724 -1.273; H 2.306 -0.430 -0.907; H -2.473 0.283 1.120; H -1.345 -0.144 -2.308; O -3.181 -2.255 3.760; H -3.434 -3.176 3.592; H -2.192 -2.264 3.817; O -1.373 1.454 -3.065; H -1.130 1.695 -3.971; H -0.611 1.704 -2.474; O -0.407 -4.163 0.052; H 0.181 -3.963 -0.716; H -0.503 -3.292 0.488; O -3.461 -1.772 -0.926; H -3.347 -2.759 -0.875; H -3.612 -1.468 -0.002; O 3.316 1.760 1.442; H 3.274 2.695 1.694; H 2.413 1.408 1.616; O -3.686 -0.694 1.628; H -3.517 -1.281 2.417; H -4.502 -0.210 1.824; O 3.165 1.275 -1.248; H 3.921 1.564 -1.780; H 3.366 1.532 -0.314; O -3.018 -5.342 -3.485; H -2.693 -6.252 -3.569; H -2.419 -4.821 -4.043; O -3.172 2.189 -1.143; H -4.039 1.770 -1.258; H -2.672 1.988 -1.969; O -2.996 -4.439 -0.833; H -2.976 -4.770 -1.758; H -2.049 -4.408 -0.545; O 1.284 -3.307 -1.977; H 1.427 -2.434 -1.517; H 0.777 -3.088 -2.773; O -0.457 -2.049 3.718; H 0.045 -2.866 3.857; H -0.410 -1.881 2.751"}], "run_times": ["a search by a learned potential (OrbMol-v2, with a cheap continuum), with single points by B3LYP-D4 in C-PCM water in PySCF, 4 runs (2 to 16 atoms): 18 to 122 s each on 8 vCPUs (AMD EPYC).", "relaxation of the likeliest forms by B3LYP-D4 in C-PCM water, in PySCF, 4 runs (13 to 16 atoms): 123 to 324 s each on 8 vCPUs (AMD EPYC, Intel Xeon).", "a search by a learned potential (OrbMol-v2, with a cheap continuum), with single points and forces by B3LYP-D4 in C-PCM water in PySCF, 2 runs (14 to 16 atoms): 92 to 113 s each on 8 vCPUs (AMD EPYC, Intel Xeon).", "relaxation of the likeliest forms by B3LYP-D4 in C-PCM water, in PySCF, 2 runs (2 to 3 atoms): 16 to 17 s each on 4 vCPUs (AMD EPYC).", "vibrations by B3LYP-D4 in C-PCM water, in PySCF, 3 runs (2 to 11 atoms): 5 to 308 s each on 4 vCPUs (AMD EPYC).", "def2-TZVPD single points in PySCF, in four functionals in SMD water, and in ωB97M-V also in C-PCM and a vacuum, 13 runs (2 to 14 atoms): 9 to 281 s each on 4 vCPUs (AMD EPYC, Intel Xeon).", "vibrations by B3LYP-D4 in C-PCM water, in PySCF, 2 runs (13 to 14 atoms): 119 to 151 s each on 16 vCPUs (AMD EPYC, Intel Xeon).", "a search of outer waters by a learned potential (OrbMol-v2, with a cheap continuum), 5 runs (38 to 50 atoms): 374 to 817 s each on 32 vCPUs (AMD EPYC, Intel Xeon).", "relaxation with outer waters by B3LYP-D4 in C-PCM water, in PySCF, 5 runs (38 to 50 atoms): 313 to 1,103 s each on 16 vCPUs (AMD EPYC, Intel Xeon).", "vibrations with outer waters by B3LYP-D4 in C-PCM water, in PySCF, 7 runs (38 to 50 atoms): 856 to 1,568 s each on 32 vCPUs (AMD EPYC).", "def2-TZVPD single points in PySCF, in three functionals in SMD water, 2 runs (49 to 50 atoms): 941 to 969 s each on 16 vCPUs (AMD EPYC).", "def2-TZVPD single points in PySCF, in three functionals in SMD water, 3 runs (38 atoms): 551 to 857 s each on 8 vCPUs (AMD EPYC, Intel Xeon).", "ωB97M-V/def2-QZVPPD single point in SMD water, in PySCF, 4 runs (2 to 14 atoms): 7 to 182 s each on 4 vCPUs (AMD EPYC, Intel Xeon)."]}